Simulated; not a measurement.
{"formula": "Ni4RhPt4", "space_group": "I4/mmm", "property": "optical response and colour of a metal", "method": {"name": "r²SCAN", "program": "dft", "known_error": "In our tests on 21 metals, its reflectance near 633 nm missed the measured one by 4 percentage points in the median, but by 19 to 28 in copper, TiN and AuAl₂, and in an earlier test by 38 in VN."}, "notes": ["The spectrum is that of independent particles, without local fields or spin–orbit coupling. The free electrons' damping isn't calculated, but taken as 0.1 eV. The transitions between bands are smeared by 0.1 eV, and their lifetimes, which would smooth peaks and dips, are left out.", "A reflectance is a flat surface's at normal incidence, and the colour is that of its mirror reflection in daylight. They and ε are means over polarisations. The film is free-standing and has that mean ε, and the sunlight is AM1.5G. The sphere is far smaller than the wavelength, and a value for a range is a mean over photon energy.", "These are the figures of the magnetic order that is given, and can change much with that order. The plasma energy and colour can be far off if the moments are false.", "The lowest plasmon is taken as the first energy at which ε₁ rises through zero with an ε₂ under 2, or under 5 if that zero is sharp.", "The remaining notes are on the crystal's structure and ground state.", "The magnetic orders were compared without spin–orbit coupling, which is strong on Rh, and can change which is lowest.", "r²SCAN can give a metal moments that are too large, or that the real one lacks, and can choose the wrong order."], "values": {"unscreened_plasma_energy_of_free_electrons_eV": 5.69, "polarisation_of_plasmon_and_onset": "none, as they are those of the mean ε", "lowest_plasmon_eV": null, "interband_onset_eV": null, "reflectance_percent": {"450 nm": 66, "550 nm": 73, "633 nm": 71, "650 nm": 71}, "permittivity_at_633_nm": {"ε1": -17, "ε2": 29}, "interband_ε2": {"0.5 eV": 136, "0.75 eV": 66, "1 eV": 48, "1.25 eV": 42, "1.5 eV": 36, "2 eV": 28, "3 eV": 13, "5 eV": 5.1}, "plasmonic_quality_−ε1/ε2_at_633_nm": 0.59, "colour_CIELAB": {"L*": 88, "a*": -2, "b*": 5, "C*": 5}, "sunlight_absorbed_by_an_opaque_piece_percent": 26, "daylight_through_a_10_nm_film_percent": 17, "width_of_hyperbolic_range_eV": 0.0, "absorption_of_a_small_sphere_in_water_um2_per_um3": {"400 to 700 nm": 13, "700 to 1350 nm": 2.9}, "mean_interband_ε2_from_800_to_2500_nm": 58}, "structure": {"cell": {"a": 8.03, "c": 3.708}, "sites": [["Ni", "8h", 0.3361, 0.3361, 0], ["Rh", "2a", 0, 0, 0], ["Pt", "8i", 0.324, 0, 0]], "relaxed_in": "r²SCAN", "starting_structure": "a calculated one from the Alexandria database"}, "ground_state": {"method": "r²SCAN", "program": "dft", "energy_above_hull_meV_per_atom": 42, "magnetic_order": "ferromagnetic"}, "notes_on_the_results": {"notes": ["The mean ε₁ first rises through zero at 8.31 eV, but with an ε₂ of 3.2 that is too damped to count as a plasmon. With such a loss a zero counts only if its width is under a fifth of its energy, and this one's width is 7.99 eV. The mean ε has no plasmon up to 24 eV.", "The mean ε₂ of the transitions between bands is already over 1 at 0.3 eV, the lowest energy that is looked at, so no onset is given.", "The absorption of a small sphere of it in water has no strong, clear peak between 0.5 and 5 eV, but rises to 105 μm² per μm³ by 5 eV. The sphere's plasmon needs ε₁ near −3.5 and a small ε₂.", "From 6.70 eV to 7.20 eV, ε₁ is negative for one polarisation and positive for another. But to count as hyperbolic it has to be larger in size than ε₂ in both, and no such range is 0.05 eV wide. Within that stretch it comes nearest at 6.92 eV, where ε is −0.10 + 4.0i across c and 0.09 + 4.1i along c."]}, "run_times": {"this_property": ["r²SCAN single point with independent-particle optics (9 atoms, 1,080 k-points, 169 bands, k·p interpolation between the k-points, spin-polarised): 1.7 min on 16 vCPUs (AMD EPYC)."]}}